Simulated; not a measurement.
{"formula": "SrAu2In2", "space_group": "I4/mmm", "property": "Bader charges", "method": {"name": "r²SCAN, with Bader's analysis of the density", "program": "our DFT code", "known_error": "In our tests on over 100 crystals, our DFT code's and VASP's mean charges of an element differed by 0.01 e in the median, and by about 0.3 e at most, in perchlorates, where our DFT code's match a calculation with all the electrons."}, "notes": ["A Bader charge is not an oxidation state: in a salt it's usually smaller, and in an alloy it also counts how the atoms share the space.", "Our own script averages the atoms' charges, and gives any maximum of the density on a bond between two like atoms of a non-metal or metalloid to those atoms.", "Electrons between the atoms, as in an electride, count as an atom's unless the density has a maximum there.", "The values leave out spin–orbit coupling."], "structure": {"cell": {"a": 4.511, "c": 12.216}, "sites": [["Sr", "2a", 0, 0, 0], ["Au", "4e", 0, 0, 0.388], ["In", "4d", 0, 0.5, 0.25]], "relaxed_in": "r²SCAN", "starting_structure": "a calculated one from the Open Quantum Materials Database"}, "values": {"mean_charges_e": {"Sr": 1.47, "Au": -1.09, "In": 0.36}, "mean_basin_volumes_Å3": {"Sr": 20.3, "Au": 29.5, "In": 22.5}}, "ground_state": {"method": "r²SCAN", "program": "our DFT code", "energy_above_hull_meV_per_atom": 16, "magnetic_order": "none"}, "notes_on_the_results": {"notes": ["The remaining notes are on the crystal's structure and ground state.", "The crystal lies 16 meV per atom above another structure of this formula, a measured one (COD 4308152) in space group Pnma."]}, "run_times": {"this_property": ["Our DFT code, r²SCAN single point with Bader charges (5 atoms, 800 k-points): 12 s on 4 vCPUs (AMD EPYC)."]}}